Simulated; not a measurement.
{"formula": "K2TlPbCl6", "space_group": "P2_1/c", "property": "orbital make-up of the electronic states", "method": {"name": "r²SCAN+rVV10, with Löwdin's projections of the states", "program": "our DFT code", "known_error": "In our tests on 61 crystals, our DFT code and VASP agreed within 0.05 eV on a centre and 1 point on a share nine times in ten, but another choice of orbitals often changes a share by 10 to 60% of itself, and typically moves a centre by 0.1 eV, or by 0.3 for an early metal's d and 0.7 for a metal's p."}, "notes": ["Our DFT code projects the states on free atoms' orbitals, made orthogonal by Löwdin's method, and our own script averages over energy, so counts and shares are approximate.", "A shell's centre is the mean energy of the middle 80% of its filled states, over all its element's atoms, and its marks are the means around their 10% and 90% points. Its count includes its share of the bonds, so a formally empty shell has one too.", "Energies are from the Fermi level, and states are counted down to −17 eV. A shell may have gaps between its marks, so its centre is a mean and needn't be a level. Weight in a distant band can pull a mark far out, and the centre too.", "Densities of states are of both spins, and are converged to about 5%, except beside narrow peaks and in dips. Those at the Fermi level are averaged over about 0.1 eV, so beside a steep edge they take in its tail.", "The empty d shell of K isn't projected on, though those of Ca, Sr and Ba are. So the other atoms' figures take in part of that weight, and can read up to about a fifth higher than they would beside one of those three.", "The rest of the states lies in shells that aren't named, such as most elements' outer s, or in no orbital, as between the atoms. Most metals' empty p shells aren't projected on, so their neighbours' counts and shares take in part of that weight.", "These states are calculated without spin–orbit coupling, which would split Pb 6p and Tl 6p.", "The remaining notes are on the crystal's structure and ground state.", "Without a U, r²SCAN+rVV10 can turn an insulating oxide or halide with moments into a metal.", "r²SCAN+rVV10 can give a metal moments that are too large, or that the real one lacks, and can choose the wrong order."], "structure": {"cell": {"a": 7.21, "b": 7.876, "c": 12.723, "beta": 123.77}, "sites": [["K", "4e", 0.2135, 0.0889, 0.7484], ["Tl", "2a", 0, 0, 0], ["Pb", "2d", 0.5, 0, 0.5], ["Cl", "4e", 0.119, 0.191, 0.4372], ["Cl", "4e", 0.2542, 0.6926, 0.4363], ["Cl", "4e", 0.377, 0.0435, 0.2486]], "relaxed_in": "r²SCAN+rVV10", "starting_structure": "a calculated one from the Alexandria database"}, "values": {"filled_shells": {"K 3p": {"electrons_per_atom": 6.0, "centre_eV": -12.92, "lower_mark_eV": -13.0, "upper_mark_eV": -12.9}, "Tl 6s": {"electrons_per_atom": 1.5, "centre_eV": -4.5, "lower_mark_eV": -7.5, "upper_mark_eV": -0.2}, "Tl 6p": {"electrons_per_atom": 1.1, "centre_eV": null, "lower_mark_eV": null, "upper_mark_eV": -2.9}, "Pb 6s": {"electrons_per_atom": 1.9, "centre_eV": -6.83, "lower_mark_eV": -9.0, "upper_mark_eV": -1.3}, "Pb 6p": {"electrons_per_atom": 1.3, "centre_eV": null, "lower_mark_eV": null, "upper_mark_eV": -2.7}, "Cl 3p": {"electrons_per_atom": 5.5, "centre_eV": -2.77, "lower_mark_eV": -4.2, "upper_mark_eV": -2.0}}, "states_at_the_fermi_level_per_eV_per_atom": 0.18, "mean_states_per_eV_per_atom_in_ranges_from_the_fermi_level": {"−1.5 to 0 eV": 0.18, "−0.3 to 0 eV": 0.26, "0 to 0.3 eV": 0.25, "0 to 1.5 eV": 0.066}, "shares_at_the_fermi_level_percent": {"Cl 3p": 50, "Tl 6s": 40, "Pb 6p": 4, "Pb 6s": 2, "the rest": 4}, "states_at_the_fermi_level_per_eV_per_atom_of_its_element": {"Tl 6s": 0.73, "Tl 6p": 0.006, "Pb 6s": 0.042, "Pb 6p": 0.073, "Cl 3p": 0.15}}, "ground_state": {"method": "r²SCAN+rVV10", "program": "our DFT code", "energy_above_hull_meV_per_atom": 75, "magnetic_order": "antiferromagnetic"}, "notes_on_the_results": {"notes": ["Part of Tl 6p lies far down, among the s bands, which pull its lower mark down to −15.2 eV, and can pull its centre too, which comes out at −6.79 eV, so neither is given as a value.", "Part of Pb 6p lies far down, among the s bands, which pull its lower mark down to −15.2 eV, and can pull its centre too, which comes out at −5.56 eV, so neither is given as a value.", "Within 1.5 eV of the Fermi level the density of states, per eV and atom and averaged over about 0.1 eV, is highest (0.53) at −1.25 eV. It stays above half of that from −1.48 to −1.12 eV. Within 1.5 eV of the Fermi level it is lowest (0.000) at the upper end of that range."]}, "run_times": {"this_property": ["Our DFT code, r²SCAN+rVV10 single point with density of states (40 atoms, 45 k-points, 324-point k-mesh for the density of states, spin-polarised): 9.2 min on 16 vCPUs (Intel Xeon)."]}}